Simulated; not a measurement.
{"formula": "Cd3Tl2Sb3", "space_group": "C2/m", "property": "surface energy and band edges", "of": {"face": "(1 0 0)", "termination": "TlSb, with Tl at 0.16 Å beneath it as cut"}, "method": {"name": "r²SCAN+rVV10 on a slab, with HSE06 for the band edges that are marked so", "program": "dft", "known_error": "In our tests on ten faces, ionisation energies were on average 0.4 eV off in HSE06 and 0.8 in r²SCAN, and up to 1.1 and 1.7 too low (MgO), and seven faces' affinities 0.3 and 0.4 eV off on average, and up to 0.9 and 1.2; the surface energy is untested."}, "notes": ["The slab is bare and stoichiometric. A learned potential (PET-OMat) chose its cut and starting positions, from which r²SCAN+rVV10 relaxed it, with its middle held. A reconstruction may have been missed.", "The remaining notes are on the crystal's structure and ground state.", "The ground state's band edges weren't searched for again with spin–orbit coupling, so its gap with that may be too wide. The ground state's two gaps alone don't show whether spin–orbit coupling has inverted the bands.", "With spin–orbit coupling a gap in r²SCAN+rVV10 is usually too narrow, unless the bands are inverted, so it needn't be nearer the real one than the gap without."], "caution": "Some of these results are doubtful; see the notes after them.", "structure": {"cell": {"a": 17.326, "b": 4.898, "c": 11.945, "beta": 112.95}, "sites": [["Cd", "4i", 0.0542, 0, 0.2746], ["Cd", "4i", 0.366, 0, 0.3383], ["Cd", "4i", 0.3948, 0, 0.9283], ["Tl", "4i", 0.1791, 0, 0.891], ["Tl", "4i", 0.3111, 0, 0.6077], ["Sb", "4i", 0.0876, 0, 0.5299], ["Sb", "4i", 0.19, 0, 0.1862], ["Sb", "4i", 0.4661, 0, 0.186]], "relaxed_in": "r²SCAN+rVV10", "starting_structure": "a calculated one from the Materials Project", "slab": {"atoms": 48, "thickness_A": 23.9, "surface_cell": {"a": 4.9, "b": 11.94, "gamma": 90.0}}}, "values": {"surface_energy_J_per_m2": 0.42, "ionisation_energy_eV": 4.06, "electron_affinity_eV": 3.79, "ionisation_energy_hse06_eV": 4.08, "electron_affinity_hse06_eV": 3.68, "gap_at_face_eV": 0.27, "tensile_surface_stress_averaged_over_directions_N_per_m": 0.5, "outer_atoms_move_out_from_slab_middle_A": {"Tl": 0.15, "Sb": 0.3}}, "ground_state": {"method": "r²SCAN+rVV10", "program": "dft", "energy_above_hull_meV_per_atom": 0, "magnetic_order": "none"}, "notes_on_the_results": {"notes": ["The cut breaks 10.3 Tl–Sb (3.61 to 3.69 Å) and 3.4 Cd–Sb (2.88 Å) bonds per nm², besides 6.8 Tl–Tl (3.59 to 3.72 Å) and 3.4 Cd–Tl (3.59 Å) contacts, for the two new faces together.", "The values leave out spin–orbit coupling, which takes the crystal's gap from 0.27 to 0.09 eV, and can move both band edges. If it inverts the bands, the real face may have states that cross the gap.", "The remaining notes are on the crystal's structure and ground state.", "In r²SCAN+rVV10, a gap as narrow as this crystal's is often half the real one, or less."]}, "run_times": {"this_property": ["The learned potential PET-OMat, first guess at the structure, which DFT may not use (16 atoms): 7 s on 4 vCPUs (AMD EPYC).", "The learned potential PET-OMat, screening and relaxations of candidate slabs, 3 runs (at most 128 atoms): from 91 s (1 face) to 9.4 min (15 faces) on 16 vCPUs (AMD EPYC), summing to 14 min.", "r²SCAN+rVV10 relaxation in a fixed cell, 9 runs (cell with vacuum): from 50 s (32 atoms, 10 k-points, 5 steps) to 12 min (128 atoms, 4 k-points, 6 steps) on 16 vCPUs (Intel Xeon), summing to 29 min.", "r²SCAN+rVV10 single point, 14 runs: from 21 s (32 atoms, 8 k-points, cell with vacuum) to 3.0 min (128 atoms, 6 k-points, cell with vacuum) on 16 vCPUs (Intel Xeon), summing to 17 min.", "r²SCAN+rVV10 single point with band energies, 4 runs: from 16 s (16 atoms, 48 k-points, bands at 1 k-point) to 26 min (128 atoms, 6 k-points, bands at 14 k-points, cell with vacuum) on 16 vCPUs (Intel Xeon), summing to 31 min.", "r²SCAN+rVV10 single point with band energies (16 atoms, 36 k-points, bands at 1 k-point): 95 s on 4 vCPUs (Intel Xeon).", "HSE06 single point with band energies (16 atoms, 36 k-points, bands at 11 k-points): 67 s on 32 vCPUs (Intel Xeon).", "HSE06 single point with band energies, 3 runs (16 atoms, 36 k-points): from 45 s (bands at 10 k-points) to 57 s (bands at 11 k-points) on 32 vCPUs (AMD EPYC), summing to 2.5 min.", "HSE06 single point, 2 runs (32 atoms, 8 k-points, cell with vacuum): 3.3 to 4.8 min each on 16 vCPUs (Intel Xeon).", "Together these used 28 vCPU-hours.", "These runs were for 4 cuts of its faces together."]}}